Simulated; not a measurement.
{"formula": "PbZrF6", "space_group": "Cmme", "property": "electric field gradients and quadrupole couplings", "method": {"name": "r²SCAN", "program": "dft", "known_error": "In our tests on 74 crystals, 83 quadrupole couplings of various elements lay typically 10% from the measured ones, and within 25% four times in five, though small ones can be far off."}, "notes": ["The gradients are for atoms at rest. Vzz is the tensor's principal value of largest size. A coupling is the size of eQVzz/h, for the isotope's tabulated quadrupole moment Q (Stone, IAEA, INDC(NDS)-0833, 2021). A site's number counts its element's sites in the structure's order.", "Spin–orbit coupling is left out, which can move the gradients at and beside Pb. In our tests it moved some heavy elements' by next to nothing, and Bi's in Bi₂Se₃ by over half.", "We haven't compared a gradient at Pb with measurement, so the known error doesn't cover it.", "The remaining notes are on the crystal's structure and ground state.", "The gap of a halide in r²SCAN is typically 25 to 35% too narrow, by our tests.", "With spin–orbit coupling a gap in r²SCAN is usually too narrow, so it needn't be nearer the real one than the gap without."], "caution": "Some of these results are doubtful; see the notes after them.", "structure": {"cell": {"a": 7.542, "b": 11.221, "c": 5.334}, "sites": [["Pb", "4g", 0, 0.25, 0.4686], ["Zr", "4a", 0.25, 0, 0], ["F", "8m", 0, 0.0701, 0.1616], ["F", "16o", 0.1871, 0.1281, 0.7441]], "relaxed_in": "r²SCAN", "starting_structure": "a calculated one from the Materials Project"}, "values": {"sites": {"Pb": {"Vzz_1e21_V_per_m2": 8.39, "asymmetry": 0.07}, "Zr": {"Vzz_1e21_V_per_m2": 6.56, "asymmetry": 0.48, "Vzz_axis": "along a", "isotope": "91Zr", "quadrupole_coupling_size_MHz": 27.9, "highest_NQR_line_MHz": 8.04}, "F1": {"Vzz_1e21_V_per_m2": -5.28, "asymmetry": 0.99}, "F2": {"Vzz_1e21_V_per_m2": 6.84, "asymmetry": 0.09}}}, "ground_state": {"method": "r²SCAN", "program": "dft", "energy_above_hull_meV_per_atom": 0, "magnetic_order": "none"}, "notes_on_the_results": {"notes": ["Where the asymmetry is near 1, Vzz's sign and axis say little."]}, "run_times": {"this_property": ["r²SCAN single point with electric field gradients (16 atoms, 192 k-points): 18 s on 4 vCPUs (AMD EPYC)."]}}